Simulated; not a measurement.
{"formula": "Mg8In2Sn", "space_group": "C2/m", "property": "Mössbauer parameters", "of": {"nucleus": "119Sn"}, "method": {"name": "r²SCAN", "program": "dft", "known_error": "In our tests its isomer shifts missed 27 measured ones by 0.12 mm/s on average, and its splittings were typically a quarter off, and too large for tin(II)."}, "notes": ["The parameters are for atoms at rest. Velocities are for the γ ray of 23.87 keV. The splitting has the sign of eQVzz, for the excited level's tabulated quadrupole moment Q of −132 mb (Stone, IAEA, INDC(NDS)-0833, 2021).", "The isomer shift is against CaSnO₃ or SnO₂, from the density at the nucleus by a straight line that is fitted to the measured shifts of 27 sites. How well it ranks similar crystals hasn't been tested.", "Spin–orbit coupling is left out, which can move the gradients at and beside In and Sn. In our tests it moved some heavy elements' by next to nothing, and Bi's in Bi₂Se₃ by over half."], "values": {"sites": {"Sn": {"isomer_shift_mm_per_s": 2.17, "quadrupole_splitting_mm_per_s": 0.32, "Vzz_1e21_V_per_m2": -3.63, "asymmetry": 0.62, "Vzz_axis": "along b"}}}, "structure": {"cell": {"a": 16.164, "b": 4.486, "c": 7.139, "beta": 106.81}, "sites": [["Mg", "4i", 0.0926, 0, 0.4563], ["Mg", "4i", 0.1809, 0, 0.9143], ["Mg", "4i", 0.3597, 0, 0.8094], ["Mg", "4i", 0.4552, 0, 0.2711], ["In", "4i", 0.2774, 0, 0.354], ["Sn", "2a", 0, 0, 0]], "relaxed_in": "r²SCAN", "starting_structure": "a calculated one from the Alexandria database"}, "ground_state": {"method": "r²SCAN", "program": "dft", "energy_above_hull_meV_per_atom": 58, "magnetic_order": "none"}, "notes_on_the_results": {"notes": ["At Sn, a coarser mesh of k-points changes the quadrupole splitting by 0.02 mm/s.", "By Löwdin's projections, Sn's valence shell holds 1.81 s and 4.09 p electrons, of which the p orbital along the axis of Vzz holds 1.39 electrons, and the two across it 1.35 each on average. These counts move charge from anions to cations, so they compare only between sites with like neighbours, and to about 0.03 electron. In our tests an imbalance of under 0.2 electron followed the gradient poorly. In a few test crystals an s electron was worth about +3.6 mm/s of shift, and a p electron −0.4."]}, "run_times": {"this_property": ["r²SCAN single point with electric field gradients, 2 runs (11 atoms): 13 s (392 k-points) and 17 s (800 k-points) on 16 vCPUs (AMD EPYC).", "r²SCAN single point (11 atoms, 392 k-points): 15 s on 16 vCPUs (AMD EPYC).", "Together these used 12 vCPU-minutes."]}}